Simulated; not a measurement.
{"formula": "SiP2O7", "space_group": "Pa-3", "property": "the optical frequencies, with the atoms that move in each", "method": {"name": "lattice dynamics at Γ, starting from the crystal as relaxed in HSE06", "program": "our DFT code", "run_in": "HSE06", "as_run": ["Our DFT code calculated the vibrations at Γ by perturbation theory in HSE06, for the relaxed crystal."], "in_general": "The harmonic frequencies at the zone centre of the primitive cell are calculated in the ground state's own method and magnetic order, for a metal or an insulator. They leave out the longitudinal shift, anharmonicity and the rest of the zone, so they can't show that a crystal is stable. Against 15 or more crystals' measurements, r²SCAN's and HSE06's highest frequency was typically 2 or 3% off, more if soft. Our DFT code gives the force constants, or VASP the forces on displaced atoms, from which our own scripts take them. The scripts impose the crystal's symmetry and the acoustic sum rule, and find the modes.", "caveats": ["This is the small average cell, with straight P–O–P links. The real cubic crystal has a cell 27 times as large, in which most are bent."]}, "notes": ["Our DFT code calculated the vibrations at Γ by perturbation theory in HSE06, for the relaxed crystal."], "structure": {"cell": {"a": 7.671}, "sites": [["Si", "4a", 0, 0, 0], ["P", "8c", 0.3813, 0.3813, 0.3813], ["O", "4b", 0.5, 0.5, 0.5], ["O", "24d", 0.0609, 0.6957, 0.4002]], "relaxed_in": "HSE06", "starting_structure": "a calculated one from the Materials Project"}, "values": {"lowest_optical_vibration_at_Γ_in_cm⁻¹": 99, "highest_vibration_at_Γ_without_the_longitudinal_shift_in_cm⁻¹": 1378}, "notes_on_the_results": {"notes": ["Optical vibrations at Γ in cm⁻¹, each with the element that has the largest share of its kinetic energy: 99 (×2, 84% O), 100 (×3, 99% O), 117 (×3, 84% O), 118 (74% O), 142 (×3, 92% O), 190 (71% O), 207 (×3, 73% O), 228 (×3, 94% O), 244 (×2, 85% O), 253 (×2, 65% O), 254 (92% O), 271 (×3, 81% O), 276 (×3, 90% O), 331 (×3, 59% O), 367 (×3, 83% O), 380 (×3, 56% O), 389 (×3, 82% O), 389 (97% O), 397 (×2, 92% O), 406 (×2, 61% O), 415 (×3, 89% O), 436 (×3, 87% O), 443 (×3, 58% O), 443 (×2, 90% O), 443 (×3, 81% O), 448 (49% O), 452 (×3, 64% O), 554 (×2, 59% O), 571 (×3, 69% O), 583 (×3, 51% O), 615 (53% Si), 635 (×3, 50% Si), 660 (×3, 41% Si), 672 (×2, 40% Si), 692 (×3, 41% O), 717 (80% P), 735 (×3, 73% P), 1075 (×3, 81% O), 1077 (82% O), 1153 (×2, 63% O), 1156 (×3, 62% O), 1205 (×3, 87% O), 1214 (×3, 66% O), 1218 (×2, 64% O), 1222 (96% O), 1222 (×3, 94% O), 1230 (×3, 65% O), 1271 (91% O), 1378 (×3, 69% O). In a polar crystal these are the transverse frequencies.", "Each element's frequency in cm⁻¹, if one of its atoms moved in every primitive cell, all in step, with the other atoms held, as a root mean square over sites and directions: Si 535, P 781 and O 689. The root mean square of all the frequencies at Γ, with the three acoustic ones as zero, is 695 cm⁻¹."]}, "run_times": {"this_calculation": ["Our DFT code, HSE06 DFPT Γ-point phonons with their ground state (40 atoms, 3×3×3 k-mesh): 8.4 min on 32 vCPUs (AMD EPYC)."]}}